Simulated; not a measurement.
{"step": "Ni(dmap)2* → Ni(CH3N(CH3)CHCH(CH3)O)(dmap)* + H*", "covered_by": "Ni*, 12 in the cell, or 7.8 a nm²", "abbreviations": {"dmap": "1-dimethylamino-2-propoxide, C5H12NO"}, "face": "NiSi(111)", "about": "Part of a network of reactions for the thermal atomic layer deposition of NiSi on itself. The slab was cut from the crystal at rev-vdW-DF2's lattice (a = 5.156, b = 3.364, c = 5.600 Å), and is 8.2 Å thick, with its lowest 57% of atoms held and Ni and Si outermost. In rev-vdW-DF2 it had the lowest surface energy, by only 1 to 3%, of 39 endings of 9 low-index faces that aren't polar, each in its smallest cell, at chemical potentials midway between those of the film's equilibria with its two neighbouring solids. In rev-vdW-DF2's tests of this slab with Cl, CO and an adatom, a finer k-mesh than the energies' moved an energy of adsorption by up to 0.01 eV (0.8%), a wider cell (where the site was the same) by 0.009 eV (0.7%), and more held layers by 0.03 eV (2.3%), where the percentages are of those energies' mean size.", "method": "Plane-wave PAW DFT in our DFT code. rev-vdW-DF2 made the structures and vibrations, from starts that learned potentials proposed, and r²SCAN+rVV10, optB88-vdW and RPBE are single points on those structures. optB88-vdW is close kin to rev-vdW-DF2, so their agreement shows little. RPBE has no dispersion, so it binds large fragments too weakly, to the slab and to each other. A star marks what is adsorbed. Energies are electronic, with no zero-point energy unless they say so. PET-MAD ran with D3 dispersion. The slab is Ni56Si64, with its lowest 68 atoms held, in a cell of 1.54 nm² by 27.5 Å, with a dipole correction. Its k-mesh is 2×2 shifted for structures and 3×3 shifted for energies, which are extrapolated from a Gaussian smearing of 0.2 eV. Each energy had a search for lower electronic states. rev-vdW-DF2's also tested for a magnet, and the other methods have spin only where it found one. But r²SCAN+rVV10, which favours magnets, was tried with spin on this layer in any case. In a bond or a structure the slab's atoms are marked (s) and the layer's (l), and z is from the slab's highest atom under the layer alone. Atoms count as bonded within 1.22 times the sum of their covalent radii plus 0.1 Å, and hollows of different stacking aren't told apart. Wavenumbers are with the slab held still, so by the reduced mass the stretch of a bond to one of its atoms is too low, by up to about half where that atom is much the lighter. The layer is held still too, so the stretch of a heavy atom's bond to one of its light atoms can be several times too low. The layer serves as the surface. Its atoms stay near their places in the lowest arrangement found in which all touch the slab, and none of the slab's moves by over about 1.8 Å. Each energy is taken against that layer alone. Whatever the equation names is added to the whole layer. Whether such a layer would form, or last at a process's temperature, isn't tested here. Each reactant and product is at its lowest found, in a cell of its own with the whole layer.", "the_layer_alone_in_rev-vdW-DF2": {"copies_by_their_bonds": {"Ni to 4 Ni and 4 Si": 4, "Ni to 1 Ni and 4 Si": 4, "Ni to 2 Ni and 3 Si": 4}, "contacts_of_bonding_length_between_copies": {"Ni–Ni": 12}, "it_rebuilds_the_face": "It moves atoms of the slab by up to about 1.1 Å."}, "search": "The learned potential PET-MAD began 18 scans and 40 guesses with the bonds half made, and refined the lowest. DFT tried 3 of its lowest paths, and a lower one may exist. Moves between sites are taken to be faster than the step.", "known_errors": ["Against 15 barriers of small molecules on Ru, Rh, Ir and NiAl, derived from measurements (three are those of functionals that match molecular beams, one of them RPBE), the mean absolute error was 0.41 eV (46% of the mean size) in rev-vdW-DF2, 0.50 (55%) in r²SCAN+rVV10, 0.35 (39%) in optB88-vdW and 0.16 (18%) in RPBE. On average rev-vdW-DF2 put the 7 from the gas 0.56 eV (77%) too low, the 5 splittings on the surface 0.29 eV (31%) too low and the 3 recombinations 0.28 eV (22%) too high. In rev-vdW-DF2, 29 differences between them of over 0.2 eV (0.87 on average) were 58% off, and 86% had the right sign. So rev-vdW-DF2 missed our pass mark (0.2 eV and 25%, with differences under 50% off and 85% right in sign). RPBE met it. Trends between faces are barely tested. No measured case had a halogen, a precursor or a large ligand, or was on Mo or a silicide.", "In all 26 whole reactions that were checked against tabulated enthalpies (of metal halides, carbonyls and RuO₄), all four methods put the way from the gaseous precursor to the film too far uphill, by a mean 1.6 to 1.9 eV a molecule (47% to 57% of the mean size). Their spread doesn't show this error, and how it's shared among the steps is unknown.", "That check is of clean faces. Among spectators only two values were checked, water's binding among O on Ru and CO's barrier to burning among O on Rh (with 0.44 of a layer, against the measured 0.5), and the mean absolute error was 0.18 eV (20% of the mean size) in rev-vdW-DF2, 0.33 (37%) in r²SCAN+rVV10, 0.18 (21%) in optB88-vdW and 0.27 (30%) in RPBE. These are too few for a pass.", "A lower arrangement may exist. A fragment that is no step's reactant has seldom had such a start.", "Of 161 random states and tops on covered faces, a search twice as long from another seed found one lower by over 0.1 eV for 29 (18%), by 1.12 eV at most, and only a higher one for 25. It found one for 1 of the 2 that had none.", "In 14 random cases with no spin in the narrower cells, VASP's r²SCAN+rVV10 gave the saddles' heights over their two ends within 0.008 eV of this program's on average (1.0% of their mean size), and 0.04 eV at worst."], "outcome": "The top is a saddle that was converged on DFT's forces, with a negative curvature along its mode. DFT relaxations from its two sides gave the structures before and after it. Those could stop at 0.05 eV/Å, so either may be a shelf and no true minimum.", "top_above_the_reactants_eV": {"covered": {"rev-vdW-DF2": 1.58, "r²SCAN+rVV10": 1.45, "optB88-vdW": 1.7, "RPBE": 1.86, "range": "0.41 eV, 25% of their mean size (0.25 eV without RPBE)"}, "clean": {"rev-vdW-DF2": 2.13, "r²SCAN+rVV10": 2.24, "optB88-vdW": 2.23, "RPBE": 2.57}}, "top_above_the_free_molecule_eV": {"covered": {"rev-vdW-DF2": -1.67, "r²SCAN+rVV10": -2.18, "optB88-vdW": -1.77, "RPBE": 0.93, "range": "3.11 eV, 190% of their mean size (0.51 eV without RPBE)", "signs": "differ, but only by RPBE's"}, "clean": {"rev-vdW-DF2": -2.58, "r²SCAN+rVV10": -2.83, "optB88-vdW": -2.64, "RPBE": -0.16}}, "rise_of_the_top_from_the_clean_face_eV": {"rev-vdW-DF2": 0.9, "r²SCAN+rVV10": 0.65, "optB88-vdW": 0.87, "RPBE": 1.09, "range": "0.44 eV, 50% of their mean size (0.25 eV without RPBE)", "signs": "agree"}, "rates": {"about": "By transition-state theory, at kT/h over the highest in free energy of the top and the two sides, with no tunnelling, diffusion or count of equivalent paths. Where two fragments meet, a constant is per site, and is to be multiplied by both coverages. The adsorbate's atoms vibrate harmonically on a rigid slab, with imaginary modes and those under 50 cm⁻¹ raised to that, which understates the entropy of what is loosely bound. They leave out the layer's own vibrations and the entropy of its arrangements. The products apart have no energy here, so no rise to them is counted.", "°C": [200, 300, 400], "forward": {"rev-vdW-DF2_zero_point_change_to_the_top_eV": -0.18, "rev-vdW-DF2_prefactor_over_the_top_at_300_°C_per_s": "3.3e+12", "log10_rate_constant_per_s": {"rev-vdW-DF2": [-2.4, 0.3, 2.2], "r²SCAN+rVV10": [-1.1, 1.4, 3.1], "optB88-vdW": [-3.7, -0.8, 1.2], "RPBE": [-5.4, -2.2, 0.0], "range": [4.3, 3.6, 3.1], "range_without_RPBE": [2.6, 2.2, 1.9]}}, "from_the_gas": {"about": "Of an ideal gas that is trapped at every collision, and then either leaves or takes this step, on 15 sites a nm².", "collisions_per_site_and_s_at_10_Pa": [5000.0, 4500.0, 4200.0], "log10_chance_per_collision": {"rev-vdW-DF2": [0.0, 0.0, 0.0], "r²SCAN+rVV10": [0.0, 0.0, 0.0], "optB88-vdW": [0.0, 0.0, 0.0], "RPBE": [-14.4, -12.8, -11.6], "range": [14.4, 12.8, 11.6], "range_without_RPBE": [0.0, 0.0, 0.0]}}}, "in_rev-vdW-DF2": {"apart": {"Ni(dmap)2*": "Ni to 2 Ni and 1 Si; O to 1 Ni; O to 1 Si"}, "along_the_path": {"before": {"eV_against_the_top_on_the_structures_mesh": -1.36, "parting_C9–H11_Å": 1.1, "bonded": "Ni to 2 Ni and 1 Si; O to 1 Ni; O to 1 Si"}, "top": {"eV_against_the_top_on_the_structures_mesh": 0.0, "parting_C9–H11_Å": 1.72, "bonded": "Ni to 2 Ni and 1 Si; O to 1 Ni; C to 1 Ni; H to 2 Ni; O to 1 Si"}, "after": {"eV_against_the_top_on_the_structures_mesh": -0.04, "parting_C9–H11_Å": 2.02, "bonded": "Ni to 2 Ni and 1 Si; O to 1 Ni; C to 1 Ni; H to 2 Ni; O to 1 Si"}}, "at_the_top": {"bonds_to_the_slab_Å": {"Ni1–Si(s)": [2.38], "Ni1–Ni(l)": [2.38, 2.6], "O8–Ni(l)": [1.91], "C9–Ni(l)": [2.19], "H11–Ni(l)": [1.57], "H11–Ni(s)": [1.75], "O27–Si(s)": [1.78]}, "own_bonds_Å": {"C2–C6": 1.53, "Ni1–O8": 1.96, "C6–O8": 1.45, "C6–C9": 1.52, "C9–N12": 1.47, "N12–C13": 1.47, "N12–C17": 1.47, "C21–C25": 1.52, "Ni1–O27": 1.97, "C25–O27": 1.47, "C25–C28": 1.52, "Ni1–N31": 2.1, "C28–N31": 1.48, "N31–C32": 1.48, "N31–C36": 1.47}, "bader_charge_e": -0.74, "bader_charges_e": {"Ni1": 0.61, "C2": 0.03, "C6": 0.46, "O8": -0.99, "C9": 0.15, "N12": -0.94, "C13": 0.3, "C17": 0.31, "C21": 0.01, "C25": 0.43, "O27": -1.25, "C28": 0.32, "N31": -0.94, "C32": 0.28, "C36": 0.32}, "work_function_eV": {"the_layer_alone": 4.9, "with_it": 3.52}, "moment_of_the_cell_μB": 0.51, "wavenumbers_cm-1": "460i 56 63 68 85 94 115 121 136 145 153 155 162 176 188 202 210 221 233 242 253 259 272 284 309 321 337 341 358 373 410 433 460 465 487 501 521 566 611 644 662 786 808 827 842 901 903 914 973 989 1000 1003 1006 1024 1049 1067 1067 1078 1080 1113 1115 1145 1152 1153 1175 1221 1235 1259 1281 1297 1303 1314 1339 1347 1351 1360 1376 1382 1406 1408 1416 1418 1420 1422 1426 1431 1432 1435 1438 1444 1447 1455 1467 1506 2835 2847 2864 2870 2882 2888 2891 2903 2930 2947 2972 2976 2977 2980 3001 3005 3008 3018 3020 3024 3034 3062 3089", "structure_Å": "Ni1 0.00 0.00 1.87; C2 -3.30 1.24 3.77; H3 -3.65 2.25 4.01; H4 -2.78 0.82 4.64; H5 -4.19 0.61 3.59; C6 -2.46 1.25 2.49; H7 -3.19 1.48 1.69; O8 -1.91 -0.08 2.29; C9 -1.35 2.26 2.30; H10 -1.73 3.29 2.47; H11 -1.54 2.91 0.72; N12 -0.12 2.03 3.05; C13 0.89 3.04 2.69; H14 0.57 4.05 3.00; H15 1.06 3.04 1.61; H16 1.85 2.80 3.19; C17 -0.30 2.09 4.51; H18 -0.74 3.07 4.82; H19 -0.96 1.29 4.86; H20 0.68 1.98 5.00; C21 4.01 0.13 3.04; H22 4.58 -0.56 3.68; H23 4.65 0.43 2.21; H24 3.74 1.03 3.63; C25 2.75 -0.56 2.53; H26 3.03 -1.42 1.89; O27 1.93 0.35 1.72; C28 1.88 -1.01 3.69; H29 2.41 -1.80 4.26; H30 1.71 -0.15 4.36; N31 0.56 -1.49 3.24; C32 0.67 -2.81 2.58; H33 1.07 -3.56 3.29; H34 1.34 -2.75 1.71; H35 -0.32 -3.13 2.24; C36 -0.37 -1.63 4.38; H37 -1.37 -1.86 4.00; H38 -0.03 -2.43 5.06; H39 -0.42 -0.68 4.93; Si(s) -0.01 -0.67 -0.42; Ni(l) -0.69 1.65 0.30; Ni(l) -2.10 -0.64 0.47; Ni(s) -2.38 3.36 -0.75; Si(s) 2.49 0.85 0.11"}}, "notes": ["Ni(dmap)2* is bound differently on the clean face (Ni to 2 Ni and 3 Si; O to 1 Si (×2)), so the two faces' values are of unlike states.", "The two faces' tops are bound in unlike ways, so their difference includes a change of path."], "notes_on_the_results": {"doubts": ["In rev-vdW-DF2 1 of 6 starts of Ni(dmap)2* on the clean face didn't stay as they were. The lowest of those became Ni(dmap)* + dmap*, 0.53 eV above the given state, which may be short-lived."]}, "run_times": ["a search for a fragment's layers with the learned potential PET-MAD (157 atoms): 8,563 s on 16 vCPUs (AMD EPYC).", "anneals by molecular dynamics, and relaxations with a learned potential, and not DFT (132 atoms): 110 s on one shared H100.", "relaxations with a learned potential, and not DFT (132 atoms): 2 s on one shared H100.", "rev-vdW-DF2 relaxation of a slab in our DFT code, 5 runs (132 atoms): 207 to 671 s each on 16 vCPUs (AMD EPYC, Intel Xeon).", "rev-vdW-DF2 single point on a slab in our DFT code, with a search for lower electronic states, 4 runs (132 to 171 atoms): 91 to 1,531 s each on 16 vCPUs (AMD EPYC, Intel Xeon).", "a search for a fragment's poses with the learned potential PET-MAD (171 atoms): 2,714 s on 16 vCPUs (Intel Xeon).", "a search for a step's saddles with the learned potential PET-MAD (171 atoms): 1,642 s on 16 vCPUs (Intel Xeon).", "rev-vdW-DF2 search for a saddle and its ends in our DFT code, with the learned potential PET-MAD choosing the steps (171 atoms): 1,750 s on 16 vCPUs (AMD EPYC).", "r²SCAN+rVV10 single point on a slab in our DFT code, with a search for lower electronic states (132 atoms): 255 s on 16 vCPUs (AMD EPYC).", "optB88-vdW single point on a slab in our DFT code, with a search for lower electronic states (132 atoms): 203 s on 16 vCPUs (Intel Xeon).", "RPBE single point on a slab in our DFT code, with a search for lower electronic states (132 atoms): 84 s on 16 vCPUs (AMD EPYC).", "r²SCAN+rVV10 single point on a slab in our DFT code, with a search for lower electronic states, 2 runs (132 to 171 atoms): 396 to 402 s each on 32 vCPUs (AMD EPYC).", "optB88-vdW single point on a slab in our DFT code, with a search for lower electronic states (171 atoms): 347 s on 32 vCPUs (AMD EPYC).", "RPBE single point on a slab in our DFT code, with a search for lower electronic states (171 atoms): 303 s on 32 vCPUs (AMD EPYC).", "rev-vdW-DF2 force constants of an adsorbate by finite differences in our DFT code, 7 runs (171 atoms): 1,023 to 3,842 s each on 16 vCPUs (AMD EPYC, Intel Xeon)."]}